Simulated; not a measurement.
{"formula": "K3Ir(CN)6", "space_group": "Pbcn", "property": "band gap", "method": {"name": "HSE06, without phonons or spin–orbit coupling, but for the values that name the coupling", "program": "dft", "known_error": "In our tests on nine compounds of Pd, Pt or Ir without moments, none an oxide, fluoride or chloride, HSE06 missed the measured gap by 0.3 eV on average, either way."}, "notes": ["If this gap lies between the filled and the empty d levels of Ir, excitations within that shell can absorb light far below it.", "The change that spin–orbit coupling makes to the gap is from HSE06 made self-consistent with it.", "HSE06's band edges weren't searched for again with the coupling, so its gap with that may really be narrower.", "Coordinates of k are in the reciprocal axes of the conventional cell."], "caution": "The crystal's structure or ground state is in some doubt; see the notes after the results.", "values": {"band_gap_eV": 6.97, "gap_type": "indirect", "valence_top_at": "Γ", "conduction_bottom_at": "zone-boundary point k = (0.5, 0.5, 0)", "least_direct_gap_eV": 7.01, "least_direct_gap_at": "zone-boundary point k = (0.5, 0.5, 0)", "band_gap_with_spin_orbit_eV": 6.73, "gap_type_with_spin_orbit": "direct, or nearly so", "least_direct_gap_with_spin_orbit_eV": 6.73}, "structure": {"cell": {"a": 10.546, "b": 8.427, "c": 13.593}, "sites": [["K", "4c", 0, 0.1281, 0.25], ["K", "8d", 0.2343, 0.1239, 0.5007], ["Ir", "4c", 0, 0.6241, 0.25], ["C", "8d", 0.0562, 0.2062, 0.8449], ["C", "8d", 0.0569, 0.4569, 0.3464], ["C", "8d", 0.172, 0.3757, 0.6867], ["N", "8d", 0.0883, 0.1055, 0.8978], ["N", "8d", 0.0901, 0.3601, 0.4017], ["N", "8d", 0.2297, 0.1252, 0.1477]], "relaxed_in": "r²SCAN", "starting_structure": "a measured one from the Crystallography Open Database"}, "ground_state": {"method": "r²SCAN", "program": "dft", "energy_above_hull_meV_per_atom": 0, "band_gap_eV": 5.9, "band_gap_with_spin_orbit_eV": 5.7, "magnetic_order": "none"}, "notes_on_the_results": {"notes": ["The remaining notes are on the crystal's structure and ground state.", "The ground state's band edges weren't searched for again with spin–orbit coupling, so its gap with that may be too wide."]}, "run_times": {"this_property": ["HSE06 single point with band energies, 2 runs (64 atoms, 4 k-points): 31 s (bands at 1 k-point) and 51 s (bands at 7 k-points) on 32 vCPUs (AMD EPYC).", "HSE06+SOC single point with band energies (64 atoms, 4 k-points, bands at 1 k-point): 2.4 min on 32 vCPUs (AMD EPYC).", "Together these used 2.0 vCPU-hours."]}}